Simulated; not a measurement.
{"formula": "LiAg2F4", "space_group": "Fddd", "property": "plasma frequency and Fermi velocity", "method": {"name": "r²SCAN", "program": "The DFT code and BoltzTraP2 26.3.1", "known_error": "In our tests on 28 metals, its plasma frequencies missed the measured ones by 13% in the median and were mostly too high, most of all in the magnets Fe and FeSn, at 1.7 and 2.6 times the measured."}, "notes": ["BoltzTraP2 interpolated the bands from 1352 irreducible k-points. The sums over the Fermi surface are at 300 K, without spin–orbit coupling. The plasma frequency is Drude's, unscreened. All electrons are taken to have one mean free path λ, which isn't calculated. Correlations that make electrons heavier are left out.", "These are the figures of the magnetic order that is given, and can change much with that order.", "The remaining notes are on the crystal's structure and ground state.", "Without a U, r²SCAN can turn an insulating oxide or halide with moments into a metal.", "r²SCAN can give a metal moments that are too large, or that the real one lacks, and can choose the wrong order."], "caution": "Some of these results are doubtful; see the notes after them.", "values": {"plasma_frequency_eV": 0.8, "rms_fermi_velocity_1e5_m_per_s": 1.23, "resistivity_times_mean_free_path_1e-16_ohm_m2": 105, "lowest_plasma_frequency_eV": 0.26, "highest_plasma_frequency_eV": 1.18, "resistivity_times_mean_free_path_along_best_axis_1e-16_ohm_m2": 51.8, "resistivity_times_mean_free_path_along_worst_axis_1e-16_ohm_m2": 588, "spin_polarisation_of_current_percent": -100}, "structure": {"origin_choice": 2, "cell": {"a": 6.186, "b": 9.836, "c": 12.27}, "sites": [["Li", "8a", 0.125, 0.125, 0.125], ["Ag", "16f", 0.125, 0.4684, 0.125], ["F", "32h", 0.0476, 0.2597, 0.4528]], "relaxed_in": "r²SCAN", "starting_structure": "a calculated one from the Materials Project"}, "ground_state": {"method": "r²SCAN", "program": "dft", "energy_above_hull_meV_per_atom": 42, "magnetic_order": "ferromagnetic", "kind_of_order_is_decided_in_this_method": false}, "notes_on_the_results": {"notes": ["The plasma frequency is 1.18 eV along c, 0.68 along a and 0.26 along b, with a root mean square of 0.80.", "The resistivity times λ is 51.8 × 10⁻¹⁶ Ω m² along c, 132 along a and 588 along b, with a harmonic mean of 105.", "The mean plasma frequency is 0.00 eV for the majority spin and 0.80 eV for the minority spin, which add in squares. In these sums the two spins have 0.00 and 0.22 states per eV and atom. With one relaxation time, the current's spin polarisation is 100%, in favour of the minority spin.", "In this method it has few carriers, whose number rests on a slight overlap of the bands, so these figures are only rough.", "The remaining notes are on the crystal's structure and ground state.", "The magnetic order is undecided, since the lowest states are too close to rank with confidence.", "The gap depends on the order: in r²SCAN and on the same k-points, another state, with opposed spins and no net moment, has a gap of 0.32 eV."]}, "run_times": {"this_property": ["r²SCAN single point with band energies, 9 runs (14 atoms, 480 k-points, spin-polarised): from 22 s (bands at 79 k-points) to 70 s (bands at 320 k-points) on 16 vCPUs, summing to 7.1 min.", "BoltzTraP2, band interpolation and Boltzmann transport, 4 runs (14 atoms, 6 bands): from 5 s (79 irreducible k-points) to 9 s (1,352 irreducible k-points) on 4 vCPUs (AMD EPYC), summing to 26 s.", "Together these used 1.9 vCPU-hours."]}}